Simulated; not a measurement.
{"formula": "Y3Au2In4", "space_group": "C2/m", "property": "optical response and colour of a metal", "method": {"name": "r²SCAN", "program": "dft", "known_error": "In our tests on 21 metals, its reflectance near 633 nm missed the measured one by 4 percentage points in the median, but by 19 to 28 in copper, TiN and AuAl₂, and in an earlier test by 38 in VN."}, "notes": ["The spectrum is that of independent particles, without local fields or spin–orbit coupling. The free electrons' damping isn't calculated, but taken as 0.1 eV. The transitions between bands are smeared by 0.1 eV, and their lifetimes, which would smooth peaks and dips, are left out.", "A reflectance is a flat surface's at normal incidence, and the colour is that of its mirror reflection in daylight. They and ε are means over polarisations. The film is free-standing and has that mean ε, and the sunlight is AM1.5G. The sphere is far smaller than the wavelength, and a value for a range is a mean over photon energy.", "r²SCAN puts the filled d bands of Au too high, so any transitions from them begin too low, in a true metal by some tenths of an eV.", "The lowest plasmon is taken as the first energy at which ε₁ rises through zero with an ε₂ under 2, or under 5 if that zero is sharp. The strongest peak of energy loss can lie far higher. Over 8 eV ε₁ often grazes zero, so the plasmon can be many eV wide, and another zero could have counted. Its energy hasn't been tested against measurement."], "structure": {"cell": {"a": 11.169, "b": 4.72, "c": 9.04, "beta": 114.67}, "sites": [["Y", "2a", 0, 0, 0], ["Y", "4i", 0.3217, 0, 0.3552], ["Au", "4i", 0.3953, 0, 0.7259], ["In", "4i", 0.0248, 0, 0.3586], ["In", "4i", 0.2609, 0, 0.9186]], "relaxed_in": "r²SCAN", "starting_structure": "a calculated one from the Alexandria database"}, "values": {"unscreened_plasma_energy_of_free_electrons_eV": 3.01, "least_unscreened_plasma_energy_over_polarisations_eV": 2.6, "polarisation_of_plasmon_and_onset": "in the direction in which the crystal conducts best", "lowest_plasmon_eV": 12.15, "interband_onset_eV": null, "reflectance_percent": {"450 nm": 49, "550 nm": 51, "633 nm": 52, "650 nm": 53}, "permittivity_at_633_nm": {"ε1": 0.97, "ε2": 19}, "interband_ε2": {"0.5 eV": 43, "0.75 eV": 27, "1 eV": 30, "1.25 eV": 34, "1.5 eV": 25, "2 eV": 19, "3 eV": 14, "5 eV": 7.6}, "colour_CIELAB": {"L*": 77, "a*": 1, "b*": 2, "C*": 2}, "sunlight_absorbed_by_an_opaque_piece_percent": 45, "daylight_through_a_10_nm_film_percent": 25, "width_of_hyperbolic_range_eV": 0.0, "absorption_of_a_small_sphere_in_water_um2_per_um3": {"400 to 700 nm": 16, "700 to 1350 nm": 4.8}, "mean_interband_ε2_from_800_to_2500_nm": 31}, "ground_state": {"method": "r²SCAN", "program": "dft", "energy_above_hull_meV_per_atom": 54, "magnetic_order": "none"}, "notes_on_the_results": {"notes": ["The free electrons' plasma energy is 3.01 eV (3.7 nearly perpendicular to the bc plane, 2.7 along b and 2.6 at 3° from c). The plasmon is given for light polarised in the direction in which the crystal conducts best. That polarisation's ε₁ first rises through zero at 0.81 eV, but with an ε₂ of 25 that is too damped to count as a plasmon. The lowest zero that is sharp, or has little loss, is the plasmon at 12.15 eV.", "Up to 8 eV, the mean ε₂ of the transitions between bands has a local peak of 38 at 1.2 eV. For light polarised in the direction in which the crystal conducts best, the ε₂ of the transitions between bands is already over 1 at 0.3 eV, the lowest energy that is looked at, so no onset is given. A clear window, in which it stays under 1 just above the plasmon, is looked for only where the plasmon lies under 5 eV.", "At 633 nm, by axis, ε is −2.0 + 17i at 38° from c, 2.0 + 21i along b and 2.9 + 21i at 13° from a. Depending on the polarisation, the reflectance runs from 51 to 54%, a contrast of 3 points.", "The absorption of a small sphere of it in water has no strong, clear peak between 0.5 and 5 eV, but rises to 70 μm² per μm³ by 5 eV. The sphere's plasmon needs ε₁ near −3.5 and a small ε₂.", "From 1.16 eV to 3.07 eV, ε₁ is negative for one polarisation and positive for another, and that is the widest of several such stretches. But to count as hyperbolic it has to be larger in size than ε₂ in both, and no such range is 0.05 eV wide. Within that stretch it comes nearest at 1.28 eV, where ε is −13 + 37i at 56° from a and 11 + 30i at 31° from c."]}, "run_times": {"this_property": ["r²SCAN single point with independent-particle optics (9 atoms, 288 k-points, 139 bands, k·p interpolation between the k-points): 3.2 min on 4 vCPUs (AMD EPYC)."]}}